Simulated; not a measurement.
{"formula": "KTlPb2Cl8", "space_group": "P2/m", "property": "band gap", "method": {"name": "HSE06, without phonons or spin–orbit coupling, but for the values that name the coupling", "program": "dft", "known_error": "In our tests on 150 semiconductors to which it gave 1 to 4 eV, HSE06 missed the measured gap by 0.3 eV on average, and was up to about 1 eV too narrow in ionic ones."}, "notes": ["HSE06's band edges were sought on its k-mesh, at points where the ground state's bands lie at or near their edges, and where its own levels pointed to a narrower gap. So a place that symmetry doesn't fix is usually taken from those bands, and is only rough.", "The change that spin–orbit coupling makes to the gap is from HSE06 made self-consistent with it.", "If this is a halide perovskite, its gap with the coupling is far too narrow: in our tests by 0.5 eV with germanium, and in static cubic cells by 1.1 to 2.1 with tin and 1.5 with lead.", "Coordinates of k are in the reciprocal axes of the conventional cell."], "structure": {"cell": {"a": 6.42, "b": 8.657, "c": 6.604, "beta": 90.6}, "sites": [["K", "1a", 0, 0, 0], ["Tl", "1b", 0, 0.5, 0], ["Pb", "2l", 0.5, 0.2524, 0.5], ["Cl", "2m", 0.2606, 0, 0.6252], ["Cl", "2n", 0.2224, 0.5, 0.6655], ["Cl", "4o", 0.2449, 0.2849, 0.1389]], "relaxed_in": "r²SCAN+rVV10", "starting_structure": "a calculated one from the Alexandria database"}, "values": {"band_gap_eV": 2.3, "gap_type": "indirect", "valence_top_at": "zone-boundary point k = (0.5, 0, 0)", "conduction_bottom_at": "near k = (0.28, 0.04, 0.34)", "least_direct_gap_eV": 2.46, "least_direct_gap_at": "zone-boundary point k = (0.5, 0, 0)", "band_gap_with_spin_orbit_eV": 2.26, "least_direct_gap_with_spin_orbit_eV": 2.4}, "ground_state": {"method": "r²SCAN+rVV10", "program": "dft", "energy_above_hull_meV_per_atom": 65, "band_gap_eV": 1.7, "band_gap_with_spin_orbit_eV": 1.66, "magnetic_order": "none"}, "run_times": {"this_property": ["HSE06 single point with band energies, 2 runs (12 atoms): 12 s (36 k-points, bands at 7 k-points) and 17 s (12 k-points, bands at 2 k-points) on 16 vCPUs.", "HSE06+SOC single point with band energies (12 atoms, 12 k-points, bands at 2 k-points): 71 s on 16 vCPUs (Intel Xeon).", "Together these used 27 vCPU-minutes."]}}